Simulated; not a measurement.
{"formula": "MnNi5As", "space_group": "P4/mmm", "property": "relaxed structure and formation energy", "method": {"name": "r²SCAN", "program": "dft", "known_error": "On magnetic metals in our tests, it missed measured formation enthalpies by 0.08 eV per atom and volumes by 2% on average. Its competing phases and elements may have used any of our builds. Put on one zero, their energies agreed within 0.13 meV per atom in nine of ten, but about one magnetic run in fifty ended in another state."}, "notes": ["A learned potential took the relaxation's first steps, and DFT finished it. No distortion of lower symmetry was looked for, except any that an order of spins or orbitals brings, so the crystal may be unstable against one.", "The hull is built from a list of measured and predicted phases of these elements, in the same method. Most of those were relaxed by a learned potential and then loosely by DFT, which in a few left the potential's cell as it was.", "In our tests the cohesive energies of 22 transition metals missed by 0.4 eV per atom on average, and a compound carries its elements' errors in proportion.", "The states at the Fermi level are averaged over about 0.1 eV.", "A label such as Ni1 counts that element's sites, in the structure's order.", "Our list of phases has no other structure of this formula, so none was compared.", "r²SCAN can give a metal moments that are too large, or that the real one lacks, and can choose the wrong order."], "values": {"formation_energy_eV_per_atom": -0.178, "energy_above_hull_meV_per_atom": 45, "cohesive_energy_eV_per_atom": 4.37, "band_gap_eV": 0.0, "states_at_fermi_level_per_eV_per_atom": 0.67, "unenhanced_sommerfeld_coefficient_mJ_per_K2_per_mol_of_atoms": 1.57, "density_g_per_cm3": 8.35, "volume_Å3_per_atom": 12.03, "magnetic_order": "ferromagnetic", "kind_of_order_is_decided_in_this_method": true, "net_moment_μB_per_formula_unit": 4.94, "dimensions_of_bonding": 3, "is_polar": false, "nearest_neighbours_Å": {"Ni–As": 2.33, "Mn–Ni": 2.53, "Ni–Ni": 2.53}, "neighbours": {"Mn": "12 Ni (8 at 2.53 and 4 at 2.55 Å) [cuboctahedron]", "Ni1": "8 Ni at 2.53 Å and 4 Mn at 2.55 Å [cuboctahedron]", "Ni2": "2 As at 2.33 Å, 2 Mn at 2.53 Å and 7 Ni (2 at 2.53, 4 at 2.55 and 1 at 2.95 Å)", "As": "8 Ni at 2.33 Å [AsNi₈ cube]"}, "shortest_distances_of_other_pairs_Å": {"Mn–Mn": 3.6}, "lowest_mixture_of_other_formulas": [{"formula": "MnNi3", "space_group": "Pm-3m", "share_of_atoms": 0.571, "formation_energy_eV_per_atom": -0.203, "structure_is_from": "the Materials Project"}, {"formula": "Ni12As5", "space_group": "I4/m", "share_of_atoms": 0.296, "formation_energy_eV_per_atom": -0.224, "structure_is_by_analogy": true}, {"formula": "Ni11As8", "space_group": "P4_12_12", "share_of_atoms": 0.132, "formation_energy_eV_per_atom": -0.309, "structure_is_from": "the Materials Project"}], "energy_above_that_mixture_meV_per_atom": 45}, "structure": {"cell": {"a": 3.602, "c": 6.491}, "sites": [["Mn", "1a", 0, 0, 0], ["Ni", "1c", 0.5, 0.5, 0], ["Ni", "4i", 0, 0.5, 0.2728], ["As", "1d", 0.5, 0.5, 0.5]], "relaxed_in": "r²SCAN", "before_relaxation": {"source": "a calculated one from the Alexandria database", "space_group": "P4/mmm", "cell": {"a": 3.634, "c": 6.523}, "sites": [["Mn", "1a", 0, 0, 0], ["Ni", "1c", 0.5, 0.5, 0], ["Ni", "4i", 0, 0.5, 0.2721], ["As", "1d", 0.5, 0.5, 0.5]]}}, "notes_on_the_results": {"notes": ["The formation energy is relative to antiferromagnetic δ-Mn (lower in r²SCAN than its usual form), ferromagnetic fcc Ni and black As (not its usual form).", "The relaxed crystal is itself among the listed phases, one from Alexandria."]}, "run_times": {"relaxation_and_ground_state": ["The learned potential PET-OMat, first guess at the structure, which DFT may not use (7 atoms): 7 s on 4 vCPUs (Intel Xeon).", "r²SCAN single point, 8 runs (spin-polarised): from 8 s (7 atoms, 100 k-points) to 25 s (7 atoms, 980 k-points) on 4 vCPUs (AMD EPYC), summing to 2.5 min.", "r²SCAN single point, 5 runs (spin-polarised): from 12 s (14 atoms, 256 k-points, light settings) to 48 s (28 atoms, 256 k-points) on 16 vCPUs (AMD EPYC), summing to 1.7 min.", "r²SCAN relaxation, 3 runs (spin-polarised): from 12 s (14 atoms, 200 k-points, 5 steps) to 96 s (28 atoms, 256 k-points, 5 steps) on 16 vCPUs (AMD EPYC), summing to 2.0 min.", "r²SCAN single point with band energies (7 atoms, 1,024 k-points, bands at 233 k-points, spin-polarised): 18 s on 16 vCPUs (AMD EPYC).", "Together these used 76 vCPU-minutes."]}}